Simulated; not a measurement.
{"formula": "Na2UPuN4", "space_group": "P2/m", "property": "band gap", "method": {"name": "HSE06, without phonons or spin–orbit coupling", "program": "dft", "known_error": "We have no test on such magnets, and in our tests on four magnetic dioxides of actinides HSE06 missed the measured gap by 0.3 eV on average."}, "notes": ["HSE06 with spin–orbit coupling isn't set up here for magnets.", "Coordinates of k are in the reciprocal axes of the conventional cell.", "The remaining notes are on the crystal's structure and ground state.", "A partly filled 5f shell has several states in r²SCAN, and a calculation can end in one that is up to 0.1 eV per atom above the lowest, with another gap and another ranking of the magnetic orders. In our tests against measurement, r²SCAN bound U₂N₃ too strongly, by 0.12 to 0.15 eV per atom, though it had UN's formation energy right.", "r²SCAN can choose the wrong magnetic order, or give one to a crystal that really has none."], "caution": "The crystal's structure or ground state is in some doubt; see the notes after the results.", "values": {"band_gap_eV": 1.91, "gap_type": "direct", "valence_top_at": "zone-boundary point k = (0, 0.5, 0.5)", "conduction_bottom_at": "zone-boundary point k = (0, 0.5, 0.5)", "least_direct_gap_eV": 1.91, "band_gap_with_spin_orbit_eV": null}, "structure": {"cell": {"a": 5.966, "b": 3.506, "c": 6.055, "beta": 110.09}, "sites": [["Na", "1a", 0, 0, 0], ["Na", "1f", 0, 0.5, 0.5], ["U", "1e", 0.5, 0.5, 0], ["Pu", "1g", 0.5, 0, 0.5], ["N", "2m", 0.3123, 0, 0.7882], ["N", "2n", 0.3185, 0.5, 0.2548]], "relaxed_in": "r²SCAN", "starting_structure": "a calculated one from the Alexandria database"}, "ground_state": {"method": "r²SCAN", "program": "dft", "energy_above_hull_meV_per_atom": 0, "band_gap_eV": 0.81, "magnetic_order": "ferromagnetic", "kind_of_order_is_decided_in_this_method": false}, "notes_on_the_results": {"notes": ["Both edges belong to the majority spin.", "Spin–orbit coupling, which is left out, splits the 5f bands of uranium and plutonium, and may change this gap markedly.", "The remaining notes are on the crystal's structure and ground state.", "The ground state's moments on plutonium are the spins alone, without the orbital moments that spin–orbit coupling brings. The real moments on plutonium, and their order, may be quite different, or they may vanish.", "The magnetic order is undecided, since the states that were compared may fill their orbitals differently.", "r²SCAN puts the filled 5f levels of plutonium too high and the empty ones too low, so the real gap may be much wider than r²SCAN's. Spin–orbit coupling, which is left out, splits the 5f bands of uranium and plutonium, and may change the band gap markedly.", "The electrons can settle in several states here, whose bands differ. The runs for r²SCAN's bands were checked against the state that gives the energy, by their energy and their gap on its k-mesh. None of the fresh runs for r²SCAN's bands found that state again. So the last ones each first repeated the run that gives the energy, in the DFT code, and began from its saved density, by checkpoint.read. Their times include that repeat, but their listed inputs have neither it nor that setting.", "A further r²SCAN start on the same structure and k-points, with the DFT code's light search for a lower state, ended at the same energy. That search tries few states, and is no full test of this one's stability, so there may be a lower one, with other bands.", "The r²SCAN runs with spin–orbit coupling give no gap here, since they weren't set up from these bands."]}, "run_times": {"this_property": ["HSE06 single point with band energies, 2 runs (8 atoms, 54 k-points, bands at 10 k-points, spin-polarised): 4.4 to 5.5 min each on 16 vCPUs (Intel Xeon).", "PBEsol+U single point, 2 runs (8 atoms, 24 k-points, spin-polarised): 13 to 26 s each on 4 vCPUs (Intel Xeon).", "PBEsol+U search for the lowest filling of the orbitals (8 atoms, 24 k-points, spin-polarised, light settings): 58 s on 4 vCPUs (Intel Xeon).", "Together these used 2.8 vCPU-hours."]}}